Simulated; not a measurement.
{"formula": "Mg3Si4O10(OH)2", "space_group": "P-1", "property": "Bader charges", "method": {"name": "r²SCAN+rVV10, with Bader's analysis of the density", "program": "our DFT code", "known_error": "In our tests on over 100 crystals, our DFT code's and VASP's mean charges of an element differed by 0.01 e in the median, and by about 0.3 e at most, in perchlorates, where our DFT code's match a calculation with all the electrons."}, "notes": ["Sites are numbered by element in the order of the structure's list, and are given only where an element's atoms differ by 0.05 e or more.", "A Bader charge is not an oxidation state: in a salt it's usually smaller, and in an alloy it also counts how the atoms share the space.", "Our own script averages the atoms' charges, and gives any maximum of the density on a bond between two like atoms of a non-metal or metalloid to those atoms.", "The remaining notes are on the crystal's structure and ground state.", "The gap in r²SCAN+rVV10 is typically 20 to 30% too narrow, by our tests."], "values": {"mean_charges_e": {"Mg": 1.76, "H": 0.58, "Si": 3.35, "O": -1.65}, "charges_of_unlike_sites_e": {"O1": -1.45, "O2": -1.68, "O3": -1.71, "O4": -1.71, "O5": -1.68, "O6": -1.68}, "mean_basin_volumes_Å3": {"Mg": 4.5, "H": 3.1, "Si": 2.7, "O": 15.6}}, "structure": {"cell": {"a": 5.274, "b": 5.273, "c": 9.343, "alpha": 84.03, "beta": 79.78, "gamma": 60.15}, "sites": [["Mg", "1a", 0, 0, 0], ["Mg", "2i", 0.3334, 0.3334, 0.9998], ["H", "2i", 0.0649, 0.3403, 0.7808], ["Si", "2i", 0.2464, 0.9888, 0.2952], ["Si", "2i", 0.4206, 0.6781, 0.7048], ["O", "2i", 0.0335, 0.3379, 0.8854], ["O", "2i", 0.1044, 0.8795, 0.6466], ["O", "2i", 0.2987, 0.9958, 0.1188], ["O", "2i", 0.3689, 0.6717, 0.8812], ["O", "2i", 0.3633, 0.1849, 0.3555], ["O", "2i", 0.4282, 0.6532, 0.3535]], "relaxed_in": "r²SCAN+rVV10", "starting_structure": "a measured one from the Crystallography Open Database"}, "ground_state": {"method": "r²SCAN+rVV10", "program": "our DFT code", "energy_above_hull_meV_per_atom": 0, "magnetic_order": "none"}, "run_times": {"this_property": ["Our DFT code, r²SCAN+rVV10 single point with Bader charges (21 atoms, 196 k-points): 15 s on 16 vCPUs (AMD EPYC)."]}}